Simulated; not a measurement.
{"formula": "SrMgNiGa", "space_group": "R3m", "property": "electric field gradients and quadrupole couplings", "method": {"name": "r²SCAN", "program": "our DFT code", "known_error": "In our tests on 74 crystals, 83 quadrupole couplings of various elements lay typically 10% from the measured ones, and within 25% four times in five, though small ones can be far off."}, "notes": ["The gradients are for atoms at rest. Vzz is the tensor's principal value of largest size. A coupling is the size of eQVzz/h, for the isotope's tabulated quadrupole moment Q (Stone, IAEA, INDC(NDS)-0833, 2021).", "The gradient at Ni is less sure than the known error says. In our repeats of gradients over 0.3 × 10²¹ V/m² that passed our other checks, our DFT code's and VASP's sizes differed by over a quarter at 17 of 48 sites of Ni and 12 of 44 of Ir, against 4% of all others."], "caution": "Some of these results are doubtful; see the notes after them.", "values": {"sites": {"Sr": {"Vzz_1e21_V_per_m2": -1.93, "asymmetry": 0.0, "isotope": "87Sr", "quadrupole_coupling_size_MHz": 14.2, "highest_NQR_line_MHz": 2.37}, "Mg": {"Vzz_1e21_V_per_m2": 2.27, "asymmetry": 0.0, "isotope": "25Mg", "quadrupole_coupling_size_MHz": 10.9, "highest_NQR_line_MHz": 3.28}, "Ni": {"Vzz_1e21_V_per_m2": 3.06, "asymmetry": 0.0, "isotope": "61Ni", "quadrupole_coupling_size_MHz": 12.0, "highest_NQR_line_MHz": 5.99}, "Ga": {"Vzz_1e21_V_per_m2": 11.6, "asymmetry": 0.0, "Vzz_axis": "along c", "isotope": "69Ga", "quadrupole_coupling_size_MHz": 48.1, "highest_NQR_line_MHz": 24.0}}}, "structure": {"cell": {"a": 4.286, "c": 17.542}, "sites": [["Sr", "3a", 0, 0, 0], ["Mg", "3a", 0, 0, 0.1861], ["Ni", "3a", 0, 0, 0.4639], ["Ga", "3a", 0, 0, 0.7914]], "relaxed_in": "r²SCAN", "starting_structure": "a calculated one from the Alexandria database"}, "ground_state": {"method": "r²SCAN", "program": "our DFT code", "energy_above_hull_meV_per_atom": 113, "magnetic_order": "none"}, "notes_on_the_results": {"notes": ["By Löwdin's projections, Ga's p orbital along the axis of Vzz holds 0.94 electrons, and the two across it 1.04 each on average. These counts move charge from anions to cations, so they compare only between sites with like neighbours, and to about 0.03 electron. In our tests an imbalance of under 0.2 electron followed the gradient poorly.", "At Sr, Mg and Ni, a coarser mesh of k-points may change the gradient by up to a quarter, or by 0.04 × 10²¹ V/m² where it is small."]}, "run_times": {"this_property": ["Our DFT code, r²SCAN single point with electric field gradients, 2 runs (4 atoms): 17 s (5,324 k-points) and 27 s (12,544 k-points) on 16 vCPUs (AMD EPYC).", "Our DFT code, r²SCAN single point (4 atoms, 2,560 k-points): 46 s on 4 vCPUs (AMD EPYC).", "Together these used 15 vCPU-minutes."]}}